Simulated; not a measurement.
{"material": "Ta₂B on Si(111)", "family": "metallic compounds on silicon and germanium", "design": {"semiconductor": "Si", "face": "(111)", "contact": "Ta2B"}, "name": "Ta₂B on Si(111)", "semiconductor": "Si", "semiconductor_face": "(111)", "contact": "Ta2B", "contact_structure": "relaxed from COD 1511330", "contact_space_group": "I4/mcm", "spin": "none, so any magnetic order is left out", "terminating_element": null, "segregated_element": null, "method": "Periodic cells of alternating semiconductor and contact, each with two interfaces and its own orientation of the contact, which takes the strain. The learned potential PET-MAD chose each cell's endings and arrangement. Our DFT code then relaxed all but the semiconductor's middle in r²SCAN (PAW, 480 eV). A barrier joins r²SCAN's Fermi level to the bulk's HSE06 band edges through the electrostatic potential in that middle, with spin–orbit coupling in the valence edge. It and the interface energy are means of the cell's two interfaces. The interface energy is against the bulk semiconductor and the strained contact, whose strain energy is the learned potential's, at the chemical potentials given, and against the pure element for any added atoms. A relaxation has settled once its forces are under 0.12 eV/Å and the next step promises under 0.03 eV, or once they are under 0.35 eV/Å and two steps have gained under 0.03 eV.", "check_against_measurements": {"summary": "This method failed its comparison with measurements on such contacts. Against published barriers of 12 compound contacts on Si and Ge, half of them sputtered nitrides and most with one reading, it was 0.30 eV off (root mean square). The difference between two contacts was 0.36 eV off, which is worse than the 0.26 eV of predicting none, and had the right sign in only 7 of 18 pairs that differ by 0.2 eV or more. Three of the nitrides, including the worst miss, had an amorphous layer at the interface, which the calculation lacks, but it fails without them too. SiGe and interface energies are unchecked. So these values are this method's, and aren't known to be a real contact's.", "properties": {}}, "notes": ["with one cell, the barrier is that of the arrangement found, and another search could give a different one", "every interface is clean and at 0 K; the search lets the outer 3 to 4 Å of each crystal mix, which for a reactive metal can take up most or all of the contact, as that may be only 11 Å thick", "the search is short and can miss the lowest arrangement, and the barriers have no image lowering or band bending", "the k-mesh is shifted to leave out the zone's centre, so states at a band's very edge aren't sampled; a negative barrier means that the Fermi level lies in the band, and its size is rough", "VASP supplied the band edges' small steps from the k-mesh to the true extrema, and the spin–orbit shift"], "electron_barrier_eV": 0.51, "hole_barrier_eV": 0.61, "hse06_band_gap_eV": 1.12, "interface_energy_J_per_m2": 0.97, "values_are": "means over the cells", "cells_without_a_result": 0, "barrier_standard_error_eV": 0.14, "barrier_standard_error_is": "from the 0.14 eV by which such a contact's cells usually scatter", "chemical_potentials_against_the_elements_eV": {"Si": 0.0, "Ta": -0.44, "B": -0.88}, "cells": [{"contact_face": "(100)", "contact_strains_percent": [2.7, -0.3], "area_angstrom2": 115.3, "formula": "B32Si139Ta81", "electron_barrier_eV": 0.51, "hole_barrier_eV": 0.61, "interface_energy_J_per_m2": 0.97, "depth_of_the_deepest_atom_whose_bonding_differs_from_the_bulks_angstrom": 4.0, "k_mesh": [4, 4, 1], "largest_force_eV_per_angstrom": 0.046, "relaxation_settled": true, "thickest_mixed_layer_angstrom": 1.2, "contact_atoms": 113, "contact_atoms_over_3.6_angstrom_from_the_semiconductors": 80, "structure_from_the_learned_potential": {"lattice_angstrom": [[11.539, 0.0, 0.0], [-5.77, 9.993, 0.0], [-4.937, -0.558, 37.209]], "species": ["Ta", "Ta", "Ta", "Ta", "Ta", "Ta", "Ta", "Ta", "B", "B", "B", "B", "B", "B", "B", "B", "Ta", "Ta", "Ta", "Ta", "Ta", "Ta", "Ta", "Ta", "Ta", "Ta", "Ta", "Ta", "Ta", "Ta", "Ta", "Ta", "Si", "Si", "Si", "Si", "Si", "Si", "Si", "Si", "Si", "Si", "Si", "Si", "Si", "Si", "Si", "Si", "Si", "Si", "Si", "Si", "Si", "Si", "Si", "Si", "Si", "Si", "Si", "Si", "Si", "Si", "Si", "Si", "Si", "Si", "Si", "Si", "Si", "Si", "Si", "Si", "Si", "Si", "Si", "Si", "Si", "Si", "Si", "Si", "Si", "Si", "Si", "Si", "Si", "Si", "Si", "Si", "Si", "Si", "Si", "Si", "Si", "Si", "Si", "Si", "Si", "Si", "Si", "Si", "Si", "Si", "Si", "Si", "Si", "Si", "Si", "Si", "Si", "Si", "Si", "Si", "Si", "Si", "Si", "Si", "Si", "Si", "Si", "Si", "Si", "Si", "Si", "Si", "Si", "Si", "Si", "Si", "Si", "Si", "Si", "Si", "Si", "Si", "Si", "Si", "Si", "Si", "Si", "Si", "Si", "Si", "Si", "Si", "Si", "Si", "Si", "Si", "Si", "Si", "Si", "Si", "Si", "Si", "Si", "Si", "Ta", "Si", "Si", "Si", "Si", "Si", "Si", "Si", "Si", "Si", "Si", "Si", "Si", "Si", "Si", "Si", "Ta", "Ta", "Ta", "Ta", "Ta", "Ta", "Ta", "Ta", "Ta", "Ta", "Ta", "Ta", "Ta", "Ta", "Ta", "Ta", "B", "B", "B", "B", "B", "B", "B", "B", "Ta", "Ta", "Ta", "Ta", "Ta", "Ta", "Ta", "Ta", "Ta", "Ta", "Ta", "Ta", "Ta", "Ta", "Ta", "Ta", "B", "B", "B", "B", "B", "B", "B", "B", "Ta", "Ta", "Ta", "Ta", "Ta", "Ta", "Ta", "Ta", "Ta", "Ta", "Ta", "Ta", "Ta", "Ta", "Ta", "Ta", "B", "B", "B", "B", "B", "B", "B", "B", "Ta", "Ta", "Ta", "Ta", "Ta", "Ta", "Ta", "Ta"], "cartesian_positions_angstrom": [[6.801, 3.666, -15.325], [2.96, 6.171, -15.208], [2.98, 1.162, -15.163], [-2.778, 6.145, -15.178], [8.745, 1.157, -15.15], [1.037, 3.653, -15.308], [1.03, 8.65, -15.296], [-4.726, 8.658, -15.266], [4.815, 4.669, -14.376], [4.831, 2.689, -14.34], [4.841, 7.697, -14.275], [-0.946, 9.626, -14.273], [-0.926, 4.613, -14.292], [-0.937, 7.659, -14.294], [-0.916, 2.65, -14.282], [4.86, 9.649, -14.232], [6.653, 1.146, -13.422], [8.649, 3.625, -13.372], [2.884, 8.706, -13.339], [2.869, 3.663, -13.333], [0.882, 6.14, -13.446], [6.683, 6.173, -13.41], [-2.881, 8.612, -13.302], [0.925, 1.144, -13.372], [5.664, 3.75, -12.394], [3.935, 6.16, -12.557], [4.015, 1.249, -12.425], [-1.789, 6.086, -12.443], [-0.023, 3.639, -12.302], [9.742, 1.158, -12.347], [-0.134, 8.625, -12.256], [5.713, 8.6, -12.21], [1.958, 7.419, -11.306], [7.592, 2.359, -11.231], [7.775, 4.874, -11.263], [2.023, 4.976, -11.212], [-3.611, 9.91, -11.164], [1.822, 9.943, -11.001], [-3.675, 7.329, -10.951], [2.173, 2.559, -10.938], [0.216, 1.217, -10.712], [-1.893, 3.517, -10.602], [0.002, 6.255, -10.628], [5.79, 5.952, -10.818], [5.409, 2.346, -10.296], [-1.132, 10.002, -10.274], [4.24, 9.644, -10.248], [4.002, 7.342, -10.231], [-3.844, 6.799, -8.441], [2.033, 3.244, -8.437], [1.9, 9.979, -8.416], [-0.109, 0.151, -8.275], [0.044, 6.56, -8.251], [9.586, 3.399, -8.229], [5.724, 3.259, -8.16], [-1.873, 9.91, -8.092], [3.897, 6.704, -8.03], [7.643, 4.541, -7.553], [0.087, 4.34, -7.505], [9.503, 1.174, -7.46], [1.942, 1.097, -7.478], [1.907, 7.796, -7.467], [-1.89, 7.673, -7.455], [5.833, 7.891, -7.459], [3.834, 4.418, -7.468], [5.811, 1.059, -7.385], [7.693, 4.442, -5.104], [5.77, 7.773, -5.104], [9.616, 1.11, -5.104], [0.0, 4.442, -5.104], [-1.923, 7.773, -5.104], [1.923, 1.11, -5.104], [3.846, 4.442, -5.104], [1.923, 7.773, -5.104], [5.77, 1.11, -5.104], [-1.923, 5.552, -4.318], [-3.846, 8.883, -4.318], [0.0, 2.221, -4.318], [1.923, 5.552, -4.318], [0.0, 8.883, -4.318], [3.846, 2.221, -4.318], [5.77, 5.552, -4.318], [3.846, 8.883, -4.318], [7.693, 2.221, -4.318], [-1.923, 5.552, -1.963], [-3.846, 8.883, -1.963], [0.0, 2.221, -1.963], [1.923, 5.552, -1.963], [0.0, 8.883, -1.963], [3.846, 2.221, -1.963], [5.77, 5.552, -1.963], [3.846, 8.883, -1.963], [7.693, 2.221, -1.963], [0.0, 6.662, -1.178], [-1.923, 9.993, -1.178], [1.923, 3.331, -1.178], [3.846, 6.662, -1.178], [1.923, 9.993, -1.178], [5.77, 3.331, -1.178], [-3.846, 6.662, -1.178], [0.0, 0.0, -1.178], [-1.923, 3.331, -1.178], [0.0, 6.662, 1.178], [-1.923, 9.993, 1.178], [1.923, 3.331, 1.178], [3.846, 6.662, 1.178], [1.923, 9.993, 1.178], [5.77, 3.331, 1.178], [-3.846, 6.662, 1.178], [5.77, 9.993, 1.178], [-1.923, 3.331, 1.178], [1.923, 7.773, 1.963], [5.77, 1.11, 1.963], [3.846, 4.442, 1.963], [5.77, 7.773, 1.963], [9.616, 1.11, 1.963], [7.693, 4.442, 1.963], [-1.923, 7.773, 1.963], [1.923, 1.11, 1.963], [0.0, 4.442, 1.963], [1.923, 7.773, 4.318], [5.77, 1.11, 4.318], [3.846, 4.442, 4.318], [5.77, 7.773, 4.318], [9.616, 1.11, 4.318], [7.693, 4.442, 4.318], [-1.923, 7.773, 4.318], [1.923, 1.11, 4.318], [0.0, 4.442, 4.318], [3.846, 8.883, 5.104], [7.693, 2.221, 5.104], [5.77, 5.552, 5.104], [-3.846, 8.883, 5.104], [0.0, 2.221, 5.104], [-1.923, 5.552, 5.104], [0.0, 8.883, 5.104], [3.846, 2.221, 5.104], [1.923, 5.552, 5.104], [3.941, 8.904, 7.399], [-1.882, 5.601, 7.407], [-3.826, 8.941, 7.426], [5.774, 5.538, 7.465], [1.845, 5.545, 7.481], [-0.016, 8.856, 7.475], [7.638, 2.238, 7.485], [3.88, 2.277, 7.54], [0.015, 2.176, 7.543], [3.805, 6.682, 8.081], [1.969, 9.943, 8.072], [9.572, 3.367, 8.128], [-3.827, 6.692, 8.172], [3.86, 0.034, 8.295], [1.933, 3.324, 8.363], [-0.024, 6.697, 8.416], [-5.725, 9.938, 8.426], [5.796, 3.4, 8.473], [-3.952, 8.476, 10.107], [-2.351, 6.504, 10.288], [-2.303, 4.131, 10.295], [2.3, 9.375, 10.284], [3.277, 6.874, 10.319], [3.469, 4.494, 10.396], [3.794, 0.377, 10.684], [1.658, 2.875, 10.763], [9.617, 1.122, 10.859], [5.779, 4.163, 10.933], [0.012, 6.848, 10.993], [5.647, 7.05, 11.084], [5.787, 1.801, 11.207], [5.6, 9.515, 11.218], [0.07, 9.244, 11.274], [-0.184, 4.226, 11.287], [7.666, 5.572, 12.213], [1.926, 5.569, 12.241], [-2.137, 8.122, 12.391], [3.58, 8.2, 12.441], [3.661, 3.002, 12.451], [1.877, 0.64, 12.355], [7.662, 0.626, 12.487], [9.334, 3.074, 12.578], [4.723, 5.596, 13.215], [6.693, 8.117, 13.352], [6.658, 3.103, 13.384], [-1.052, 5.625, 13.324], [4.747, 0.563, 13.369], [0.923, 3.096, 13.429], [10.508, 0.64, 13.383], [0.954, 8.07, 13.466], [-3.023, 6.59, 14.245], [2.789, 4.603, 14.262], [2.796, 6.555, 14.26], [-3.007, 9.597, 14.301], [8.52, 4.658, 14.278], [2.78, 1.573, 14.331], [2.79, 9.608, 14.393], [8.539, 1.588, 14.421], [6.546, 5.614, 15.256], [-1.139, 8.094, 15.165], [4.64, 8.097, 15.17], [0.808, 5.585, 15.289], [4.636, 3.097, 15.177], [-1.133, 3.107, 15.213], [0.815, 0.602, 15.34], [6.569, 0.596, 15.364], [1.878, 8.075, 16.154], [-3.901, 8.088, 16.125], [7.639, 3.123, 16.135], [1.876, 3.102, 16.147], [3.819, 5.596, 16.243], [-1.963, 5.611, 16.253], [9.604, 0.597, 16.326], [3.817, 0.594, 16.281], [5.668, 9.049, 17.172], [-0.102, 9.046, 17.18], [-0.102, 4.073, 17.182], [5.662, 4.066, 17.164], [5.662, 7.13, 17.161], [-0.107, 7.128, 17.174], [-0.1, 2.139, 17.189], [5.666, 2.141, 17.177], [3.684, 8.093, 18.202], [-2.09, 8.1, 18.193], [9.448, 3.103, 18.196], [3.683, 3.098, 18.197], [7.517, 0.598, 18.09], [1.746, 0.598, 18.076], [7.51, 5.603, 18.052], [1.753, 5.599, 18.064], [10.534, 0.598, 19.032], [4.765, 0.598, 19.027], [-1.009, 5.605, 19.012], [4.761, 5.596, 19.009], [6.694, 8.092, 19.143], [0.93, 8.092, 19.155], [0.931, 3.106, 19.145], [6.698, 3.103, 19.142], [2.78, 1.558, 20.047], [8.55, 1.559, 20.053], [2.787, 6.56, 20.046], [-2.996, 6.571, 20.026], [-2.99, 9.628, 20.052], [2.782, 9.625, 20.059], [2.782, 4.638, 20.041], [8.543, 4.638, 20.025], [0.798, 0.596, 21.082], [6.574, 0.594, 21.099], [0.802, 5.617, 21.07], [6.567, 5.595, 21.065], [-1.156, 3.104, 20.915], [4.632, 3.086, 20.945], [-1.134, 8.112, 20.958], [4.628, 8.095, 20.952]]}, "structure_relaxed_in_r2scan": {"lattice_angstrom": [[11.539, 0.0, 0.0], [-5.77, 9.993, 0.0], [-4.911, -0.54, 37.205]], "species": ["Ta", "Ta", "Ta", "Ta", "Ta", "Ta", "Ta", "Ta", "B", "B", "B", "B", "B", "B", "B", "B", "Ta", "Ta", "Ta", "Ta", "Ta", "Ta", "Ta", "Ta", "Ta", "Ta", "Ta", "Ta", "Ta", "Ta", "Ta", "Ta", "Si", "Si", "Si", "Si", "Si", "Si", "Si", "Si", "Si", "Si", "Si", "Si", "Si", "Si", "Si", "Si", "Si", "Si", "Si", "Si", "Si", "Si", "Si", "Si", "Si", "Si", "Si", "Si", "Si", "Si", "Si", "Si", "Si", "Si", "Si", "Si", "Si", "Si", "Si", "Si", "Si", "Si", "Si", "Si", "Si", "Si", "Si", "Si", "Si", "Si", "Si", "Si", "Si", "Si", "Si", "Si", "Si", "Si", "Si", "Si", "Si", "Si", "Si", "Si", "Si", "Si", "Si", "Si", "Si", "Si", "Si", "Si", "Si", "Si", "Si", "Si", "Si", "Si", "Si", "Si", "Si", "Si", "Si", "Si", "Si", "Si", "Si", "Si", "Si", "Si", "Si", "Si", "Si", "Si", "Si", "Si", "Si", "Si", "Si", "Si", "Si", "Si", "Si", "Si", "Si", "Si", "Si", "Si", "Si", "Si", "Si", "Si", "Si", "Si", "Si", "Si", "Si", "Si", "Si", "Si", "Si", "Si", "Si", "Si", "Ta", "Si", "Si", "Si", "Si", "Si", "Si", "Si", "Si", "Si", "Si", "Si", "Si", "Si", "Si", "Si", "Ta", "Ta", "Ta", "Ta", "Ta", "Ta", "Ta", "Ta", "Ta", "Ta", "Ta", "Ta", "Ta", "Ta", "Ta", "Ta", "B", "B", "B", "B", "B", "B", "B", "B", "Ta", "Ta", "Ta", "Ta", "Ta", "Ta", "Ta", "Ta", "Ta", "Ta", "Ta", "Ta", "Ta", "Ta", "Ta", "Ta", "B", "B", "B", "B", "B", "B", "B", "B", "Ta", "Ta", "Ta", "Ta", "Ta", "Ta", "Ta", "Ta", "Ta", "Ta", "Ta", "Ta", "Ta", "Ta", "Ta", "Ta", "B", "B", "B", "B", "B", "B", "B", "B", "Ta", "Ta", "Ta", "Ta", "Ta", "Ta", "Ta", "Ta"], "cartesian_positions_angstrom": [[6.778, 3.647, -15.31], [2.934, 6.148, -15.227], [2.96, 1.137, -15.191], [-2.795, 6.124, -15.202], [8.724, 1.137, -15.168], [1.013, 3.625, -15.283], [0.996, 8.632, -15.28], [-4.753, 8.637, -15.275], [4.809, 4.726, -14.368], [4.829, 2.605, -14.331], [4.838, 7.631, -14.295], [-0.961, 9.652, -14.283], [-0.924, 4.638, -14.292], [-0.955, 7.585, -14.304], [-0.918, 2.593, -14.282], [4.854, 9.676, -14.251], [6.657, 1.103, -13.418], [8.656, 3.603, -13.382], [2.891, 8.672, -13.373], [2.878, 3.643, -13.351], [0.9, 6.136, -13.425], [6.708, 6.189, -13.403], [-2.888, 8.614, -13.348], [0.933, 1.092, -13.392], [5.661, 3.719, -12.42], [3.938, 6.14, -12.532], [4.002, 1.211, -12.433], [-1.798, 6.087, -12.444], [-0.023, 3.617, -12.3], [9.724, 1.133, -12.352], [-0.163, 8.623, -12.278], [5.677, 8.596, -12.256], [1.969, 7.43, -11.299], [7.557, 2.331, -11.232], [7.785, 4.861, -11.275], [2.025, 4.952, -11.21], [-3.625, 9.886, -11.174], [1.786, 9.91, -10.965], [-3.655, 7.371, -10.961], [2.205, 2.566, -10.897], [0.225, 1.228, -10.738], [-1.921, 3.46, -10.608], [0.012, 6.223, -10.626], [5.814, 5.932, -10.802], [5.375, 2.386, -10.291], [-1.093, 10.016, -10.269], [4.226, 9.7, -10.21], [4.062, 7.367, -10.223], [-3.866, 6.802, -8.47], [2.036, 3.265, -8.459], [1.884, 9.986, -8.423], [-0.098, 0.14, -8.261], [0.035, 6.562, -8.264], [9.583, 3.393, -8.233], [5.74, 3.269, -8.15], [-1.884, 9.915, -8.094], [3.88, 6.71, -8.032], [7.655, 4.552, -7.547], [0.081, 4.346, -7.506], [9.509, 1.164, -7.458], [1.944, 1.119, -7.48], [1.895, 7.803, -7.468], [-1.906, 7.677, -7.462], [5.82, 7.881, -7.447], [3.841, 4.42, -7.466], [5.799, 1.066, -7.38], [7.693, 4.442, -5.104], [5.77, 7.773, -5.104], [9.616, 1.11, -5.104], [0.0, 4.442, -5.104], [-1.923, 7.773, -5.104], [1.923, 1.11, -5.104], [3.846, 4.442, -5.104], [1.923, 7.773, -5.104], [5.77, 1.11, -5.104], [-1.923, 5.552, -4.318], [-3.846, 8.883, -4.318], [0.0, 2.221, -4.318], [1.923, 5.552, -4.318], [0.0, 8.883, -4.318], [3.846, 2.221, -4.318], [5.77, 5.552, -4.318], [3.846, 8.883, -4.318], [7.693, 2.221, -4.318], [-1.923, 5.552, -1.963], [-3.846, 8.883, -1.963], [0.0, 2.221, -1.963], [1.923, 5.552, -1.963], [0.0, 8.883, -1.963], [3.846, 2.221, -1.963], [5.77, 5.552, -1.963], [3.846, 8.883, -1.963], [7.693, 2.221, -1.963], [0.0, 6.662, -1.178], [-1.923, 9.993, -1.178], [1.923, 3.331, -1.178], [3.846, 6.662, -1.178], [1.923, 9.993, -1.178], [5.77, 3.331, -1.178], [-3.846, 6.662, -1.178], [0.0, 0.0, -1.178], [-1.923, 3.331, -1.178], [0.0, 6.662, 1.178], [-1.923, 9.993, 1.178], [1.923, 3.331, 1.178], [3.846, 6.662, 1.178], [1.923, 9.993, 1.178], [5.77, 3.331, 1.178], [-3.846, 6.662, 1.178], [5.77, 9.993, 1.178], [-1.923, 3.331, 1.178], [1.923, 7.773, 1.963], [5.77, 1.11, 1.963], [3.846, 4.442, 1.963], [5.77, 7.773, 1.963], [9.616, 1.11, 1.963], [7.693, 4.442, 1.963], [-1.923, 7.773, 1.963], [1.923, 1.11, 1.963], [0.0, 4.442, 1.963], [1.923, 7.773, 4.318], [5.77, 1.11, 4.318], [3.846, 4.442, 4.318], [5.77, 7.773, 4.318], [9.616, 1.11, 4.318], [7.693, 4.442, 4.318], [-1.923, 7.773, 4.318], [1.923, 1.11, 4.318], [0.0, 4.442, 4.318], [3.846, 8.883, 5.104], [7.693, 2.221, 5.104], [5.77, 5.552, 5.104], [-3.846, 8.883, 5.104], [0.0, 2.221, 5.104], [-1.923, 5.552, 5.104], [0.0, 8.883, 5.104], [3.846, 2.221, 5.104], [1.923, 5.552, 5.104], [3.922, 8.903, 7.397], [-1.927, 5.61, 7.397], [-3.872, 8.976, 7.418], [5.763, 5.514, 7.476], [1.821, 5.547, 7.486], [-0.039, 8.858, 7.476], [7.629, 2.247, 7.488], [3.859, 2.274, 7.53], [0.003, 2.187, 7.535], [3.794, 6.68, 8.076], [1.948, 9.943, 8.088], [9.563, 3.383, 8.134], [-3.86, 6.71, 8.193], [3.842, 0.039, 8.296], [1.917, 3.333, 8.362], [-0.072, 6.697, 8.424], [-5.779, 9.959, 8.456], [5.78, 3.364, 8.516], [-3.924, 8.552, 10.077], [-2.302, 6.577, 10.249], [-2.302, 4.189, 10.292], [2.364, 9.376, 10.292], [3.316, 6.849, 10.324], [3.494, 4.45, 10.345], [3.826, 0.396, 10.7], [1.671, 2.875, 10.763], [9.654, 1.15, 10.847], [5.81, 4.201, 10.976], [0.03, 6.847, 11.035], [5.689, 7.074, 11.067], [5.809, 1.807, 11.16], [5.613, 9.564, 11.188], [0.081, 9.25, 11.262], [-0.181, 4.229, 11.294], [7.694, 5.574, 12.224], [1.95, 5.56, 12.266], [-2.124, 8.112, 12.393], [3.612, 8.179, 12.451], [3.692, 3.003, 12.446], [1.906, 0.623, 12.386], [7.666, 0.611, 12.485], [9.33, 3.093, 12.572], [4.731, 5.611, 13.265], [6.681, 8.115, 13.352], [6.665, 3.105, 13.383], [-1.052, 5.617, 13.342], [4.74, 0.545, 13.392], [0.913, 3.108, 13.435], [10.518, 0.628, 13.41], [0.946, 8.055, 13.469], [-3.018, 6.629, 14.254], [2.808, 4.548, 14.269], [2.802, 6.602, 14.265], [-2.996, 9.541, 14.31], [8.52, 4.626, 14.288], [2.786, 1.63, 14.339], [2.788, 9.562, 14.379], [8.546, 1.625, 14.395], [6.578, 5.615, 15.254], [-1.108, 8.088, 15.188], [4.66, 8.097, 15.191], [0.845, 5.575, 15.267], [4.665, 3.096, 15.192], [-1.114, 3.105, 15.23], [0.846, 0.6, 15.327], [6.601, 0.594, 15.352], [1.876, 8.073, 16.172], [-3.907, 8.083, 16.149], [7.639, 3.122, 16.158], [1.875, 3.108, 16.166], [3.8, 5.594, 16.23], [-1.983, 5.609, 16.232], [9.581, 0.598, 16.296], [3.802, 0.596, 16.265], [5.674, 9.1, 17.165], [-0.095, 9.093, 17.175], [-0.094, 4.138, 17.171], [5.671, 4.128, 17.155], [5.669, 7.07, 17.159], [-0.095, 7.07, 17.166], [-0.093, 2.083, 17.18], [5.676, 2.089, 17.169], [3.714, 8.092, 18.179], [-2.058, 8.094, 18.177], [9.481, 3.103, 18.179], [3.715, 3.096, 18.177], [7.555, 0.598, 18.112], [1.786, 0.59, 18.103], [7.551, 5.602, 18.084], [1.79, 5.598, 18.092], [10.531, 0.6, 19.038], [4.76, 0.6, 19.037], [-1.018, 5.602, 19.028], [4.759, 5.595, 19.027], [6.68, 8.093, 19.113], [0.919, 8.091, 19.124], [0.917, 3.103, 19.114], [6.686, 3.105, 19.115], [2.797, 1.613, 20.052], [8.569, 1.619, 20.049], [2.804, 6.616, 20.049], [-2.979, 6.639, 20.03], [-2.97, 9.571, 20.054], [2.802, 9.568, 20.054], [2.801, 4.577, 20.042], [8.56, 4.572, 20.034], [0.828, 0.598, 21.051], [6.606, 0.591, 21.062], [0.839, 5.611, 21.041], [6.608, 5.59, 21.044], [-1.111, 3.1, 20.943], [4.681, 3.08, 20.965], [-1.091, 8.107, 20.964], [4.674, 8.095, 20.962]]}}], "notes_on_the_results": {"notes": ["the chemical potentials given are in the middle of the range that the two crystals allow; the search could add or remove atoms at those, as if from a reservoir, and the interface energy includes what that gained; had the two crystals been their only source, with pure elements left over, the same cells would give about 1.5 J/m², or less if those elements reacted in turn"]}, "run_times": ["structure search with the learned potential PET-MAD, 3 runs (217 to 252 atoms): 1,359 to 1,548 s each on 16 vCPUs (AMD EPYC).", "r²SCAN relaxation in our DFT code (252 atoms): 889 s on 16 vCPUs (Intel Xeon).", "r²SCAN single point in our DFT code (252 atoms): 602 s on 60 vCPUs (AMD EPYC)."]}